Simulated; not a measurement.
{"formula": "CaYRu2Si2", "space_group": "P4mm", "property": "Mössbauer parameters", "of": {"nucleus": "99Ru"}, "method": {"name": "r²SCAN", "program": "dft", "known_error": "In our tests its isomer shifts missed 11 measured ones by 0.06 mm/s on average, of a range of 1.9."}, "notes": ["The parameters are for atoms at rest. Velocities are for the γ ray of 89.4 keV. The coupling is eQVzz, for the excited level's tabulated quadrupole moment Q of +231 mb (Stone, IAEA, INDC(NDS)-0833, 2021).", "The isomer shift is against Ru metal, from the density at the nucleus by a straight line that is fitted to the measured shifts of 11 sites. Four of those are complex ions, which we calculated in salts of our own choice. We haven't compared this nucleus's calculated couplings with measured ones."], "values": {"sites": {"Ru": {"isomer_shift_mm_per_s": -0.3, "quadrupole_coupling_mm_per_s": 0.67, "Vzz_1e21_V_per_m2": 8.61, "asymmetry": 0.13, "Vzz_axis": "along c"}}}, "structure": {"cell": {"a": 4.239, "c": 6.517}, "sites": [["Ca", "1a", 0, 0, 0], ["Y", "1b", 0.5, 0.5, 0.3614], ["Ru", "2c", 0.5, 0, 0.6721], ["Si", "1a", 0, 0, 0.4945], ["Si", "1b", 0.5, 0.5, 0.8519]], "relaxed_in": "r²SCAN", "starting_structure": "a calculated one from the Open Quantum Materials Database"}, "ground_state": {"method": "r²SCAN", "program": "dft", "energy_above_hull_meV_per_atom": 23, "magnetic_order": "none"}, "notes_on_the_results": {"notes": ["By Löwdin's projections, Ru's d orbitals hold 7.57 electrons, and dxy + dx²−y² − (dxz + dyz)/2 − dz² is −0.22, with z along the axis of Vzz. These counts move charge from anions to cations, so they compare only between sites with like neighbours, and to about 0.03 electron. A positive imbalance makes Vzz more positive, but uneven p orbitals, which aren't counted, often outweigh it."]}, "run_times": {"this_property": ["r²SCAN single point with electric field gradients (6 atoms, 3,388 k-points): 12 s on 16 vCPUs (AMD EPYC).", "r²SCAN single point with electric field gradients (6 atoms, 1,620 k-points): 21 s on 4 vCPUs (AMD EPYC).", "r²SCAN single point (6 atoms, 720 k-points): 17 s on 4 vCPUs (AMD EPYC).", "Together these used 5.7 vCPU-minutes."]}}